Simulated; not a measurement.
{"formula": "TaRuGa", "space_group": "P-62m", "property": "orbital make-up of the electronic states", "method": {"name": "r²SCAN, with Löwdin's projections of the states", "program": "our DFT code", "known_error": "In our tests on 61 crystals, our DFT code and VASP agreed within 0.05 eV on a centre and 1 point on a share nine times in ten, but another choice of orbitals often changes a share by 10 to 60% of itself, and typically moves a centre by 0.1 eV, or by 0.3 for an early metal's d and 0.7 for a metal's p."}, "notes": ["Our DFT code projects the states on free atoms' orbitals, made orthogonal by Löwdin's method, and our own script averages over energy, so counts and shares are approximate.", "A shell's centre is the mean energy of the middle 80% of its filled states, over all its element's atoms, and its marks are the means around their 10% and 90% points. Its count includes its share of the bonds, so a formally empty shell has one too.", "Energies are from the Fermi level, and states are counted down to −12 eV, or −17 for Ta 5d, Ga 4s and Ga 4p. A shell may have gaps between its marks, so its centre is a mean and needn't be a level. Weight in a distant band can pull a mark far out, and the centre too.", "Densities of states are of both spins, and are converged to about 5%, except beside narrow peaks and in dips. Those at the Fermi level are averaged over about 0.1 eV, so beside a steep edge they take in its tail.", "The rest of the states lies in shells that aren't named, such as most elements' outer s, or in no orbital, as between the atoms. Most metals' empty p shells aren't projected on, so their neighbours' counts and shares take in part of that weight.", "These states are calculated without spin–orbit coupling, which would split Ta 5d."], "values": {"filled_shells": {"Ta 5d": {"electrons_per_atom": 3.8, "centre_eV": -2.76, "lower_mark_eV": -5.8, "upper_mark_eV": -0.6}, "Ru 4d": {"electrons_per_atom": 7.3, "centre_eV": -2.77, "lower_mark_eV": -4.8, "upper_mark_eV": -1.1}, "Ga 4s": {"electrons_per_atom": 1.1, "centre_eV": -7.4, "lower_mark_eV": -9.3, "upper_mark_eV": -2.9}, "Ga 4p": {"electrons_per_atom": 2.3, "centre_eV": -3.47, "lower_mark_eV": -6.9, "upper_mark_eV": -0.7}}, "states_at_the_fermi_level_per_eV_per_atom": 0.26, "mean_states_per_eV_per_atom_in_ranges_from_the_fermi_level": {"−1.5 to 0 eV": 0.65, "−0.3 to 0 eV": 0.24, "0 to 0.3 eV": 0.5, "0 to 1.5 eV": 0.45}, "shares_at_the_fermi_level_percent": {"Ta 5d": 47, "Ru 4d": 31, "Ga 4p": 16, "Ga 4s": 2, "the rest": 5}, "states_at_the_fermi_level_per_eV_per_atom_of_its_element": {"Ta 5d": 0.37, "Ru 4d": 0.25, "Ga 4s": 0.012, "Ga 4p": 0.12}}, "structure": {"cell": {"a": 7.236, "c": 3.055}, "sites": [["Ta", "3f", 0.3766, 0, 0], ["Ru", "1a", 0, 0, 0], ["Ru", "2d", "1/3", "2/3", 0.5], ["Ga", "3g", 0.7141, 0, 0.5]], "relaxed_in": "r²SCAN", "starting_structure": "a calculated one from the Alexandria database"}, "ground_state": {"method": "r²SCAN", "program": "our DFT code", "energy_above_hull_meV_per_atom": 119, "magnetic_order": "none"}, "notes_on_the_results": {"notes": ["Within 1.5 eV of the Fermi level the density of states, per eV and atom and averaged over about 0.1 eV, is highest (1.06) at −0.75 eV. Within 1.5 eV of the Fermi level it is lowest (0.22) at −0.10 eV."]}, "run_times": {"this_property": ["Our DFT code, r²SCAN single point with density of states (9 atoms, 432 k-points, 2,541-point k-mesh for the density of states): 27 s on 16 vCPUs (Intel Xeon)."]}}